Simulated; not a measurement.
{"formula": "K2Na2ZnAs2", "space_group": "R-3m", "property": "relaxed structure and formation energy", "method": {"name": "r²SCAN+rVV10", "program": "dft"}, "notes": ["A learned potential took the relaxation's first steps, and DFT finished it. No distortion of lower symmetry was looked for, except any that an order of spins or orbitals brings, so the crystal may be unstable against one.", "The hull is built from a list of measured and predicted phases of these elements, in the same method. Most of those were relaxed by a learned potential and then loosely by DFT, which in a few left the potential's cell as it was.", "The formation energy is relative to bcc K, bcc Na, hcp Zn and grey As.", "Our list of phases has no other structure of this formula, so none was compared."], "caution": "Some of these results are doubtful; see the notes after them.", "structure": {"cell": {"a": 5.276, "c": 27.284}, "sites": [["K", "6c", 0, 0, 0.207], ["Na", "6c", 0, 0, 0.3871], ["Zn", "3a", 0, 0, 0], ["As", "6c", 0, 0, 0.0832]], "relaxed_in": "r²SCAN+rVV10", "before_relaxation": {"source": "a calculated one from the Open Quantum Materials Database", "space_group": "R-3m", "cell": {"a": 5.31, "c": 27.52}, "sites": [["K", "6c", 0, 0, 0.207], ["Na", "6c", 0, 0, 0.3891], ["Zn", "3a", 0, 0, 0], ["As", "6c", 0, 0, 0.0839]]}}, "values": {"formation_energy_eV_per_atom": -0.525, "energy_above_hull_meV_per_atom": 42, "cohesive_energy_eV_per_atom": 2.23, "band_gap_eV": 1.02, "gap_is_direct": true, "least_direct_gap_eV": 1.02, "density_g_per_cm3": 2.57, "volume_Å3_per_atom": 31.32, "magnetic_order": "none", "dimensions_of_bonding": 3, "is_polar": false, "nearest_neighbours_Å": {"Zn–As": 2.27, "Na–As": 3.15, "K–As": 3.27}, "neighbours": {"K": "4 As (3 at 3.27 and 1 at 3.38 Å) [KAs₄ tetrahedron]", "Na": "3 As at 3.15 Å [NaAs₃, with angles of 114°]", "Zn": "2 As at 2.27 Å (180° apart)", "As": "1 Zn at 2.27 Å, 3 Na at 3.15 Å and 4 K (3 at 3.27 and 1 at 3.38 Å) [AsZnNa₃K₄ cube]"}, "shortest_distances_of_other_pairs_Å": {"Na–Zn": 3.38, "K–Na": 3.63, "K–K": 3.76}, "lowest_mixture_of_other_formulas": [{"formula": "Na3As", "space_group": "P6_3/mmc", "share_of_atoms": 0.381, "formation_energy_eV_per_atom": -0.544, "structure_is_from": "the Materials Project"}, {"formula": "K4ZnAs2", "space_group": "R-3m", "share_of_atoms": 0.333, "formation_energy_eV_per_atom": -0.571, "structure_is_from": "the Materials Project"}, {"formula": "KZnAs", "space_group": "P6_3/mmc", "share_of_atoms": 0.286, "formation_energy_eV_per_atom": -0.592, "structure_is_from": "the Materials Project"}], "energy_above_that_mixture_meV_per_atom": 42}, "notes_on_the_results": {"notes": ["Through its 3 As, Na shares corners with 6 Na (Na–As–Na 114°). That count leaves out K and Zn.", "No moments survive from a start with parallel spins.", "The band gap is direct, at Γ.", "At its size, the gap in r²SCAN+rVV10 is typically 20 to 40% too narrow, by our tests, and can be under half the real one."], "on_the_method": {"known_error": "On compounds with a large volume per atom in our tests, it missed measured formation enthalpies by 0.06 eV per atom and volumes by 1.7% on average. Its competing phases and elements may have used any of our builds. Put on one zero, their energies agreed within 0.13 meV per atom in nine of ten, but about one magnetic run in fifty ended in another state."}}, "run_times": {"relaxation_and_ground_state": ["The learned potential PET-MAD, first guess at the structure, which DFT may not use (7 atoms): 12 s on 4 vCPUs (AMD EPYC).", "r²SCAN+rVV10 single point, 2 runs (7 atoms): 11 s (49 k-points, spin-polarised) and 14 s (196 k-points) on 4 vCPUs (Intel Xeon).", "r²SCAN+rVV10 relaxation (7 atoms, 108 k-points, 5 steps): 17 s on 4 vCPUs (Intel Xeon).", "r²SCAN+rVV10 single point with band energies, 2 runs (7 atoms, 49 k-points): 6 s (bands at 3 k-points) and 14 s (bands at 35 k-points) on 4 vCPUs (Intel Xeon).", "Together these used 4.9 vCPU-minutes."]}}